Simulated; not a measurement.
{"formula": "MgH2Se2O8", "space_group": "P2_1/c", "property": "elastic stiffness", "method": {"name": "r²SCAN, from the stresses under strains of about 1% with the atoms relaxed, at 0 K", "program": "dft", "known_error": "In our tests of r²SCAN on semiconductors and insulators without moments, the bulk modulus was typically 6% from the measured one (167 crystals), and the shear modulus 4%, mostly too high (57)."}, "notes": ["The constants are the independent ones, in Voigt's notation, with x along a and y in the plane of a and b.", "The first three moduli are a polycrystal's, as Hill's means of Reuss's and Voigt's bounds, and they give the sound speeds and the Debye temperature. The hydrostatic bulk modulus is a single crystal's, in the limit of zero pressure. The minimum conductivity is Cahill's estimate of what vibrations alone would carry in the same solid fully disordered, at high temperature, and isn't the crystal's.", "An elastically stable crystal can still have unstable vibrations.", "The remaining notes are on the crystal's structure and ground state.", "The gap in r²SCAN is typically 20 to 30% too narrow, by our tests."], "structure": {"cell": {"a": 5.096, "b": 8.629, "c": 8.284, "beta": 118.62}, "sites": [["Mg", "2a", 0, 0, 0], ["H", "4e", 0.4318, 0.0111, 0.6408], ["Se", "4e", 0.3322, 0.6819, 0.2806], ["O", "4e", 0.0505, 0.6295, 0.3068], ["O", "4e", 0.3067, 0.6366, 0.7183], ["O", "4e", 0.3118, 0.5856, 0.0928], ["O", "4e", 0.3458, 0.1468, 0.0419]], "relaxed_in": "r²SCAN", "starting_structure": "a measured one from the Crystallography Open Database"}, "values": {"bulk_modulus_GPa": 34.0, "shear_modulus_GPa": 22.9, "young_modulus_GPa": 56.1, "poisson_ratio": 0.23, "elastically_stable": true, "elastic_constants_GPa": {"C11": 65.6, "C12": 32.1, "C13": 11.3, "C22": 105, "C23": 24.5, "C33": 39.3, "C44": 23.1, "C55": 18.9, "C66": 30.7, "C15": 1.2, "C25": 3.4, "C35": -2.5, "C46": 1.7}, "density_g_per_cm3": 3.24, "hydrostatic_bulk_modulus_GPa": 29.6, "bulk_modulus_bounds_GPa": [29.6, 38.4], "shear_modulus_bounds_GPa": [21.7, 24.0], "universal_anisotropy_index": 0.83, "bulk_over_shear_modulus": 1.49, "young_moduli_along_x_y_z_GPa": [55.4, 78.9, 32.8], "linear_compressibilities_along_x_y_z_per_TPa": [11.0, 1.03, 21.8], "longitudinal_sound_speed_km_per_s": 4.46, "transverse_sound_speed_km_per_s": 2.66, "mean_sound_speed_km_per_s": 2.94, "debye_temperature_K": 379, "minimum_lattice_thermal_conductivity_W_per_m_K": 1.0}, "ground_state": {"method": "r²SCAN", "program": "dft", "energy_above_hull_meV_per_atom": 9, "magnetic_order": "none"}, "run_times": {"this_property": ["r²SCAN relaxation in a fixed cell for the elastic constants, 9 runs (26 atoms, 60 k-points): from 14 s (4 steps) to 30 s (7 steps) on 16 vCPUs (AMD EPYC), summing to 3.5 min."]}}